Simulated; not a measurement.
{"formula": "HfNiSi", "space_group": "Pnma", "property": "vacancy", "of": {"defect": "Hf vacancy", "charge": 0}, "method": {"name": "r²SCAN supercell, relaxed in a fixed cell", "program": "dft", "known_error": "In 25 pure metals the vacancy's energy was 0.3 eV from the measured one on average and up to 1.1 eV off; no alloy or metallic compound was checked, and of magnetic compounds only two oxides, whose O vacancies were 0.3 and 0.9 eV too high."}, "notes": ["It is in a supercell of 48 atoms that repeats every 9.6 Å.", "In the compound the chemical potential of Hf is at most its element's, and wherever it is lower, the vacancy costs less by as much.", "The values leave out spin–orbit coupling."], "caution": "The crystal's structure or ground state is in some doubt; see the notes after the results.", "structure": {"cell": {"a": 6.393, "b": 3.771, "c": 7.18}, "sites": [["Hf", "4c", 0.0166, 0.25, 0.1856], ["Ni", "4c", 0.1399, 0.25, 0.5616], ["Si", "4c", 0.2725, 0.25, 0.8859]], "relaxed_in": "r²SCAN", "starting_structure": "a calculated one from the Materials Project"}, "values": {"formation_energy_with_its_atom_put_in_its_element_eV": 4.2, "the_same_with_no_atom_moved_eV": 4.46, "element_as": "hcp Hf (space group P6_3/mmc)", "change_of_net_moment_muB": 0.0}, "ground_state": {"method": "r²SCAN", "program": "dft", "energy_above_hull_meV_per_atom": 0, "magnetic_order": "none"}, "notes_on_the_results": {"notes": ["Relaxing moves the nearest atoms: 5 Si by 0.10 Å inwards on average; 6 Ni by 0.02 Å outwards on average.", "A learned potential (PET-OMat) gave DFT its first guess, and found no other low minimum by pushing the atoms around this vacancy.", "The remaining notes are on the crystal's structure and ground state.", "Learned potentials relaxed some other structures of this formula and put them higher, and DFT didn't calculate them, so one may still be lower."]}, "run_times": {"this_property": ["The learned potential PET-OMat, relaxations of a supercell with a vacancy (47 atoms, 1 defect position): 19 s on 16 vCPUs (AMD EPYC).", "r²SCAN relaxation in a fixed cell, 2 runs (3×3×3 k-mesh): 3.5 min (47 atoms, 5 steps) and 5.2 min (48 atoms, 4 steps) on 4 vCPUs (Intel Xeon).", "r²SCAN single point, 4 runs: from 10 s (12 atoms, 108 k-points) to 8.4 min (47 atoms, 3×3×3 k-mesh, spin-polarised) on 4 vCPUs (Intel Xeon), summing to 11 min.", "r²SCAN single point, 2 runs (47 atoms): 86 s (3×3×3 k-mesh, spin-polarised) and 5.6 min (6×6×6 k-mesh) on 16 vCPUs.", "Together these used 3.3 vCPU-hours.", "Its runs, timed or not, include those on the perfect crystal, but not any shared ones behind its element's energy."]}}